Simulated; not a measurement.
{"formula": "Ba2BiUS6", "space_group": "C2/m", "property": "Bader charges", "method": {"name": "r²SCAN+rVV10, with Bader's analysis of the density", "program": "our DFT code", "known_error": "In our tests on over 100 crystals, our DFT code's and VASP's mean charges of an element differed by 0.01 e in the median, and by about 0.3 e at most, in perchlorates, where our DFT code's match a calculation with all the electrons."}, "notes": ["A Bader charge is not an oxidation state: in a salt it's usually smaller, and in an alloy it also counts how the atoms share the space.", "Our own script averages the atoms' charges, and gives any maximum of the density on a bond between two like atoms of a non-metal or metalloid to those atoms.", "The values leave out spin–orbit coupling.", "The remaining notes are on the crystal's structure and ground state.", "A partly filled 5f shell has several states in r²SCAN, and a calculation can end in one that is up to 0.1 eV per atom above the lowest, with another gap and another ranking of the magnetic orders.", "The ground state's moments on uranium are the spins alone, without the orbital moments that spin–orbit coupling brings. The real moments on uranium, and their order, may be quite different, or they may vanish.", "r²SCAN puts the filled 5f levels of uranium too high and the empty ones too low, so the real gap may be much wider than r²SCAN's.", "The ground state's two gaps alone don't show whether spin–orbit coupling has inverted the bands.", "With spin–orbit coupling a gap in r²SCAN+rVV10 is usually too narrow, unless the bands are inverted, so it needn't be nearer the real one than the gap without.", "r²SCAN+rVV10 can choose the wrong magnetic order, or give one to a crystal that really has none."], "values": {"mean_charges_e": {"Ba": 1.54, "Bi": 1.45, "U": 2.14, "S": -1.11}, "mean_basin_volumes_Å3": {"Ba": 28.4, "Bi": 20.6, "U": 18.1, "S": 30.6}}, "structure": {"cell": {"a": 12.638, "b": 7.25, "c": 7.485, "beta": 125.57}, "sites": [["Ba", "4i", 0.2495, 0, 0.7356], ["Bi", "2a", 0, 0, 0], ["U", "2d", 0, 0.5, 0.5], ["S", "4i", 0.2588, 0, 0.1608], ["S", "8j", 0.0561, 0.2543, 0.315]], "relaxed_in": "r²SCAN+rVV10", "starting_structure": "a calculated one from the Alexandria database"}, "ground_state": {"method": "r²SCAN+rVV10", "program": "our DFT code", "energy_above_hull_meV_per_atom": 0, "magnetic_order": "antiferromagnetic"}, "run_times": {"this_property": ["Our DFT code, r²SCAN+rVV10 single point with Bader charges (20 atoms, 72 k-points, spin-polarised): 53 s on 16 vCPUs (AMD EPYC)."]}}